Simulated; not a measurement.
{"formula": "Y4AuGaO", "space_group": "Cmcm", "property": "relaxed structure and formation energy", "method": {"name": "r²SCAN", "program": "our DFT code", "known_error": "On alloys and other crystals with few anions or none in our tests, it missed measured formation enthalpies by 0.05 eV per atom and volumes by 1.5% on average. Its competing phases and elements may have used any of our builds. Put on one zero, their energies agreed within 0.13 meV per atom in nine of ten, but about one magnetic run in fifty ended in another state."}, "notes": ["A learned potential took the relaxation's first steps, and DFT finished it. No distortion of lower symmetry was looked for, except any that an order of spins or orbitals brings, so the crystal may be unstable against one.", "The values with spin–orbit coupling rest on a further run, with no atom moved. All the others leave it out. In our tests on six compounds, our DFT code and VASP differed by 0.01 eV per atom on average in the coupling's effect on the formation energy.", "The hull is built from a list of measured and predicted phases of these elements, in the same method. Most of those were relaxed by a learned potential and then loosely by DFT, which in a few left the potential's cell as it was.", "In our tests the cohesive energies of 22 transition metals missed by 0.4 eV per atom on average, and a compound carries its elements' errors in proportion.", "The states at the Fermi level are averaged over about 0.1 eV.", "A label such as Y1 counts that element's sites, in the structure's order.", "Our list of phases has no other structure of this formula, so none was compared."], "caution": "Some of these results are doubtful; see the notes after them.", "structure": {"cell": {"a": 6.604, "b": 14.656, "c": 6.595}, "sites": [["Y", "4c", 0, 0.0666, 0.25], ["Y", "4c", 0, 0.427, 0.25], ["Y", "8d", 0.25, 0.25, 0], ["Au", "4c", 0, 0.879, 0.25], ["Ga", "4c", 0, 0.6236, 0.25], ["O", "4c", 0, 0.2546, 0.25]], "relaxed_in": "r²SCAN", "before_relaxation": {"source": "a calculated one from the Alexandria database", "space_group": "Cmcm", "cell": {"a": 6.628, "b": 14.808, "c": 6.622}, "sites": [["Y", "4c", 0, 0.0677, 0.25], ["Y", "4c", 0, 0.4274, 0.25], ["Y", "8d", 0.25, 0.25, 0], ["Au", "4c", 0, 0.8797, 0.25], ["Ga", "4c", 0, 0.6232, 0.25], ["O", "4c", 0, 0.254, 0.25]]}}, "values": {"formation_energy_eV_per_atom": -1.392, "energy_above_hull_meV_per_atom": 62, "cohesive_energy_eV_per_atom": 5.05, "band_gap_eV": 0.0, "states_at_fermi_level_per_eV_per_atom": 0.12, "unenhanced_sommerfeld_coefficient_mJ_per_K2_per_mol_of_atoms": 0.28, "density_g_per_cm3": 6.64, "volume_Å3_per_atom": 22.79, "magnetic_order": "none", "formation_energy_with_spin_orbit_eV_per_atom": -1.406, "band_gap_with_spin_orbit_eV": 0.0, "states_at_fermi_level_with_spin_orbit_per_eV_per_atom": 0.13, "dimensions_of_bonding": 3, "is_polar": false, "nearest_neighbours_Å": {"Y–O": 2.33, "Y–Au": 2.75, "Y–Ga": 2.88}, "neighbours": {"Y1": "3 Au (1 at 2.75 and 2 at 3.39 Å), 1 O at 2.75 Å, 2 Ga at 3.41 Å and 4 Y at 3.56 Å", "Y2": "1 O at 2.53 Å, 3 Ga (1 at 2.88 and 2 at 3.38 Å), 2 Au at 3.38 Å and 4 Y at 3.49 Å", "Y3": "2 O at 2.33 Å (180° apart), 2 Ga at 2.98 Å, 2 Au at 3.00 Å and 8 Y (4 at 3.30, 2 at 3.49 and 2 at 3.56 Å)", "Au": "9 Y (5 at 2.75 to 3.00 and 4 at 3.38 to 3.39 Å)", "Ga": "9 Y (5 at 2.88 to 2.98 and 4 at 3.38 to 3.41 Å)", "O": "6 Y (4 at 2.33, 1 at 2.53 and 1 at 2.75 Å) [OY₆ octahedron, uneven bonds]"}, "shortest_distances_of_other_pairs_Å": {"Au–Ga": 3.74}, "lowest_mixture_of_other_formulas": [{"formula": "Y2Au", "space_group": "Pnma", "share_of_atoms": 0.429, "formation_energy_eV_per_atom": -0.709, "structure_is_from": "the Materials Project"}, {"formula": "Y3Ga2", "space_group": "I4/mcm", "share_of_atoms": 0.238, "formation_energy_eV_per_atom": -0.653, "structure_is_from": "the Materials Project"}, {"formula": "Y2O3", "space_group": "Ia-3", "share_of_atoms": 0.238, "formation_energy_eV_per_atom": -3.871, "structure_is_from": "the Materials Project"}, {"formula": "YGa", "space_group": "Cmcm", "share_of_atoms": 0.095, "formation_energy_eV_per_atom": -0.764, "structure_is_from": "the Materials Project"}], "energy_above_that_mixture_meV_per_atom": 62}, "notes_on_the_results": {"notes": ["The formation energy is relative to hcp Y (ferromagnetic in r²SCAN, unlike the real metal; the moments lower that metal by about 40 meV per Y atom), fcc Au, α-Ga and O₂ molecules.", "No lower state came from starting with parallel spins.", "It has no gap, as the valence and conduction bands overlap, by at least 0.21 eV.", "With spin–orbit coupling it has no gap, as the valence and conduction bands overlap by at least 0.18 eV. Without it there is none, as they overlap by at least 0.21 eV. The two overlaps come from different k-points, so a change in them needn't all be the coupling's.", "Its bands, in r²SCAN, touch or overlap only slightly, and that functional can close a real gap."]}, "run_times": {"relaxation_and_ground_state": ["The learned potential PET-MAD, first guess at the structure, which DFT may not use (14 atoms): 14 s on 4 vCPUs (AMD EPYC).", "Our DFT code, r²SCAN single point, 2 runs (14 atoms): 15 s (120 k-points, light settings) and 29 s (36 k-points, spin-polarised) on 4 vCPUs (AMD EPYC).", "Our DFT code, r²SCAN single point, 3 runs (14 atoms): from 10 s (120 k-points, spin-polarised, light settings) to 12 s (288 k-points) on 16 vCPUs (AMD EPYC), summing to 33 s.", "Our DFT code, r²SCAN relaxation (14 atoms, 120 k-points, 6 steps): 13 s on 16 vCPUs (AMD EPYC).", "Our DFT code, r²SCAN single point with band energies, 3 runs (14 atoms, 144 k-points): from 10 s (bands at 24 k-points) to 28 s (bands at 421 k-points) on 16 vCPUs (AMD EPYC), summing to 60 s.", "Our DFT code, r²SCAN single point with band energies (14 atoms, 144 k-points, bands at 7 k-points): 24 s on 4 vCPUs (AMD EPYC).", "Our DFT code, r²SCAN single point with density of states (14 atoms, 90 k-points, 720-point k-mesh for the density of states): 12 s on 16 vCPUs (AMD EPYC).", "Our DFT code, r²SCAN+SOC single point with density of states (14 atoms, 90 k-points, 720-point k-mesh for the density of states): 52 s on 16 vCPUs (AMD EPYC).", "Our DFT code, r²SCAN+SOC single point with band energies (14 atoms, 90 k-points, bands at 14 k-points): 21 s on 16 vCPUs (AMD EPYC).", "Together these used 56 vCPU-minutes."]}}